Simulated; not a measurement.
{"material": "amorphous SiO₂/largely crystalline HfO₂ with an oxide layer of 75% Nb and 25% Mo", "family": "dipole layers between amorphous silica and largely crystalline hafnia", "design": {"dopant": "Mo", "codopant": "Nb", "share": 75}, "added_cations_1e14_per_cm2": {"Mo": 1.81, "Nb": 5.44}, "method": "Learned potentials made this structure. NEP89 quenched the two films, and PET-MAD relaxed them, and then, with every mass set to 25 u, melted the middle of the stack at 5000 K, held it at 3200 K for 4.5 ps, cooled it to 1400 K in 9 ps and then to 100 K, and relaxed it. r²SCAN at 500 eV (PAW, Γ point, dipole correction) then relaxed it for up to 12 steps, towards 0.12 eV/Å. Atoms tagged 0 stayed where the potentials put them, and those tagged 2 moved as one body. The undoped stacks' and crystalline oxides' values were calculated beforehand in the DFT code, with the same PAW files. A threshold shift is the vacuum step of a blank, which is the same stack with a layer of HfO₂, less this stack's.", "check_against_measurements": "This method missed its check: for six elements, differences between mean shifts were 0.32 V off, where 0.25 was allowed and predicting no change gives 0.44. That supports a large change's direction, and not its size. The other quantities are unchecked. No measured shift was compared for Mo. No measured shift was compared for Nb.", "limits": "There is no silicon channel, gate metal or fixed charge, and the layer was put at the interface by hand. The potentials have no explicit long-range electrostatics. PET-MAD's energies favour large dipoles more than r²SCAN's do, so it probably exaggerates differences between layers. The slab's free faces can set its gap. The melt's height is fixed by an assumed volume for each oxide, which the added thickness mostly repeats.", "note": "This is one small glass. Its step scatters from glass to glass by 0.6 to 1.2 V, depending on the layer, so only the mean of many is a prediction. A state's shares are as the DFT code divides it among the atoms, and another division would give other shares.", "zero_of_the_shifts": "The blank only adds HfO₂ to HfO₂, which should shift nothing, yet its vacuum step lies 0.26 ± 0.05 V from that of the stack with no layer, for an unknown cause. So the zero of these shifts is unsure by about that much, and those from the blank were mostly more negative than the measured ones. This layer's mean shift is negative from the blank and positive from the stack with no layer, so the calculation doesn't show which way it moves a threshold.", "threshold_shift_of_all_cells_V": {"mean": -0.178, "standard_error": 0.065, "cells": 124, "mean_from_the_stack_with_no_layer": 0.084}, "r2SCAN": {"vacuum_step_hafnia_less_silica_eV": 0.082, "slab_gap_eV": 1.28, "highest_filled_state_shares": {"O": 0.95, "Si": 0.0, "Hf": 0.05, "Mo": 0.0, "Nb": 0.0}, "lowest_empty_state_shares": {"O": 0.41, "Si": 0.01, "Hf": 0.01, "Mo": 0.55, "Nb": 0.02}, "threshold_shift_V": -1.098, "largest_force_left_eV_per_angstrom": 0.111, "dopants": {"Mo": {"effective_coordination_number": 3.83, "oxygen_bond_angstrom": 1.759, "share_of_its_oxygens_on_Si": 0.5, "share_of_its_oxygens_on_Hf": 0.12}, "Nb": {"effective_coordination_number": 4.54, "oxygen_bond_angstrom": 1.915, "share_of_its_oxygens_on_Si": 0.22, "share_of_its_oxygens_on_Hf": 0.48}}, "Si_O_Si_bridges": 43, "oxygens_on_one_Si": 10, "O_O_bonds": 0}, "structure_from_the_learned_potentials": {"cell_angstrom": [10.5, 10.5, 30.0], "elements": "O Si O O O Si Si Si Si O O Si O O O O Si O O O O O O Si O Si O O O O O Si O O O O Si O O Si O O Si O Si Si O O O Si Si Si Si O Si Si O Si O O O Si Si O O O O O O O O O O Hf O O O Hf Hf Hf O O O Hf O O O O Hf Hf Hf Hf O Hf Hf O O O O O Hf Hf O O O Hf Hf Hf O O O O O O O Hf O O O O O O O Hf O O Hf Hf Hf O O Hf O O O O Hf O O O O O O Hf Mo O O O O O Nb O O O O O O Nb Nb O O O Nb Mo O O Nb Nb O O O O O", "tags": "10011101111111000001100011010111011110101011100001010001110100000111000122221112212121111111212211222121222122221112111221121212211122112211221211111111111111111111111111111", "positions_angstrom": [[4.56, 7.194, 11.454], [4.524, 10.298, 5.84], [1.972, 4.996, 6.386], [3.346, 0.295, 9.54], [2.614, 2.75, 10.386], [5.653, 0.884, 12.581], [3.104, 3.962, 6.956], [9.23, 4.429, 12.912], [5.728, 7.704, 10.462], [1.054, 8.775, 10.037], [5.354, 4.194, 13.943], [1.492, 9.215, 11.529], [6.97, 0.757, 11.671], [7.128, 7.767, 11.256], [4.598, 0.019, 7.478], [3.506, 0.895, 5.177], [0.924, 6.164, 6.851], [7.426, 4.479, 6.233], [9.435, 8.549, 8.55], [0.012, 4.454, 13.91], [9.58, 4.069, 11.317], [1.912, 10.171, 6.782], [0.801, 6.593, 8.42], [9.848, 1.529, 6.184], [2.283, 7.938, 12.125], [5.914, 5.022, 9.774], [3.828, 8.836, 5.616], [9.529, 1.426, 11.854], [4.62, 3.964, 6.289], [4.428, 1.449, 11.708], [2.454, 5.528, 10.786], [10.491, 7.683, 9.421], [3.237, 8.404, 8.134], [5.879, 1.588, 13.965], [3.301, 5.782, 13.265], [0.781, 1.424, 14.166], [3.109, 1.237, 10.811], [7.57, 10.186, 7.433], [8.015, 2.462, 9.96], [2.565, 8.672, 6.66], [0.252, 9.422, 12.559], [9.697, 3.078, 6.591], [8.263, 1.166, 10.843], [5.77, 6.567, 9.326], [4.553, 5.517, 14.269], [2.15, 1.126, 6.06], [9.974, 0.565, 7.497], [9.91, 5.659, 6.467], [6.497, 2.114, 6.82], [3.19, 4.256, 10.033], [7.138, 0.727, 6.25], [8.514, 7.259, 11.966], [8.919, 4.444, 6.939], [8.658, 4.427, 8.558], [4.135, 9.626, 8.763], [8.481, 4.001, 10.109], [5.312, 9.089, 9.736], [3.122, 6.57, 11.862], [6.092, 4.233, 8.435], [2.081, 0.251, 11.634], [2.488, 2.455, 6.956], [8.942, 10.105, 8.316], [6.124, 3.7, 6.892], [1.508, 7.546, 6.177], [8.492, 1.073, 5.405], [7.239, 4.871, 10.673], [8.707, 0.001, 9.856], [9.66, 7.151, 10.759], [3.309, 4.565, 8.421], [6.03, 0.002, 5.304], [0.724, 1.404, 5.327], [4.7, 4.373, 10.617], [3.55, 2.778, 23.005], [5.3, 3.894, 23.286], [0.054, 5.304, 22.805], [5.294, 5.265, 24.755], [3.78, 7.029, 19.778], [7.041, 0.403, 20.749], [7.105, 5.079, 20.607], [7.053, 1.311, 24.396], [7.051, 0.055, 22.814], [3.727, 4.671, 18.62], [1.799, 0.015, 24.768], [0.21, 9.708, 17.423], [7.048, 8.028, 22.997], [5.309, 9.349, 21.13], [1.931, 9.349, 21.25], [6.968, 7.144, 17.958], [5.62, 8.157, 19.401], [3.619, 0.486, 20.737], [0.031, 4.802, 20.418], [3.564, 9.618, 17.182], [3.539, 5.305, 22.805], [1.5, 2.039, 18.425], [8.804, 3.893, 23.289], [8.797, 5.268, 24.756], [9.522, 4.547, 16.793], [5.214, 4.29, 21.034], [8.806, 0.016, 24.766], [5.301, 0.016, 24.769], [5.298, 9.146, 23.296], [3.416, 5.198, 20.658], [3.547, 0.054, 22.812], [3.624, 1.964, 18.832], [0.053, 2.778, 23.007], [3.544, 6.556, 24.39], [1.801, 3.896, 23.293], [10.234, 0.175, 20.619], [0.052, 0.056, 22.808], [0.047, 8.03, 23.0], [5.304, 2.458, 24.816], [1.793, 7.708, 24.82], [8.791, 4.14, 21.237], [6.866, 9.78, 18.996], [6.571, 4.507, 18.654], [3.552, 1.309, 24.396], [10.31, 0.88, 18.458], [0.149, 8.987, 19.274], [8.875, 5.634, 19.218], [1.803, 2.458, 24.823], [5.298, 7.706, 24.818], [3.651, 9.642, 19.186], [8.733, 1.425, 20.625], [7.046, 6.559, 24.385], [1.422, 2.95, 16.502], [7.043, 5.304, 22.801], [3.281, 6.299, 17.417], [8.799, 9.146, 23.292], [0.053, 1.307, 24.396], [1.919, 0.27, 17.112], [3.821, 8.981, 15.078], [1.965, 8.151, 19.734], [7.055, 2.779, 23.002], [8.794, 7.708, 24.817], [5.53, 6.892, 13.955], [1.882, 4.044, 21.197], [1.796, 9.146, 23.293], [3.546, 8.029, 23.006], [1.672, 1.197, 20.335], [5.14, 3.007, 16.602], [1.797, 5.266, 24.767], [8.802, 2.459, 24.823], [8.722, 9.454, 21.222], [0.047, 6.56, 24.39], [10.162, 0.505, 13.314], [8.637, 8.241, 13.266], [5.298, 9.738, 12.826], [7.514, 1.822, 16.092], [2.035, 8.148, 17.626], [6.629, 1.785, 18.634], [7.034, 0.446, 17.329], [7.096, 4.662, 15.984], [8.809, 0.18, 14.324], [8.142, 3.403, 13.606], [4.596, 7.867, 17.47], [4.16, 5.691, 15.794], [1.385, 6.311, 20.135], [5.124, 3.078, 18.348], [0.531, 4.397, 15.846], [0.516, 3.622, 19.001], [1.57, 5.798, 16.437], [6.532, 6.895, 20.543], [8.852, 8.531, 15.178], [5.322, 8.649, 14.273], [6.703, 9.053, 15.224], [8.63, 9.76, 16.854], [6.748, 3.184, 14.929], [7.899, 5.669, 17.549], [5.313, 1.456, 20.926], [8.506, 5.862, 12.77], [8.684, 6.952, 16.014], [5.312, 0.103, 16.822], [0.116, 8.913, 15.463]]}, "structure_after_r2SCAN": {"cell_angstrom": [10.5, 10.5, 30.0], "elements": "O Si O O O Si Si Si Si O O Si O O O O Si O O O O O O Si O Si O O O O O Si O O O O Si O O Si O O Si O Si Si O O O Si Si Si Si O Si Si O Si O O O Si Si O O O O O O O O O O Hf O O O Hf Hf Hf O O O Hf O O O O Hf Hf Hf Hf O Hf Hf O O O O O Hf Hf O O O Hf Hf Hf O O O O O O O Hf O O O O O O O Hf O O Hf Hf Hf O O Hf O O O O Hf O O O O O O Hf Mo O O O O O Nb O O O O O O Nb Nb O O O Nb Mo O O Nb Nb O O O O O", "tags": "10011101111111000001100011010111011110101011100001010001110100000111000122221112212121111111212211222121222122221112111221121212211122112211221211111111111111111111111111111", "positions_angstrom": [[4.582, 7.187, 11.433], [4.524, 10.298, 5.84], [1.972, 4.996, 6.386], [3.314, 0.291, 9.508], [2.597, 2.77, 10.357], [5.664, 0.93, 12.52], [3.104, 3.962, 6.956], [9.212, 4.523, 12.874], [5.726, 7.706, 10.422], [1.071, 8.817, 9.982], [5.306, 4.306, 13.852], [1.49, 9.26, 11.484], [7.02, 0.78, 11.673], [7.145, 7.791, 11.151], [4.598, 0.019, 7.478], [3.506, 0.895, 5.177], [0.924, 6.164, 6.851], [7.426, 4.479, 6.233], [9.435, 8.549, 8.55], [0.005, 4.555, 13.841], [9.588, 4.159, 11.287], [1.912, 10.171, 6.782], [0.801, 6.593, 8.42], [9.848, 1.529, 6.184], [2.32, 8.004, 12.055], [5.899, 5.034, 9.763], [3.828, 8.836, 5.616], [9.61, 1.441, 11.82], [4.62, 3.964, 6.289], [4.469, 1.474, 11.588], [2.459, 5.558, 10.769], [10.506, 7.704, 9.418], [3.237, 8.404, 8.134], [5.825, 1.675, 13.886], [3.253, 5.875, 13.265], [0.841, 1.425, 14.126], [3.108, 1.259, 10.771], [7.57, 10.186, 7.433], [8.033, 2.488, 9.978], [2.565, 8.672, 6.66], [0.238, 9.42, 12.489], [9.697, 3.078, 6.591], [8.315, 1.191, 10.855], [5.736, 6.568, 9.283], [4.522, 5.618, 14.255], [2.15, 1.126, 6.06], [9.974, 0.565, 7.497], [9.91, 5.659, 6.467], [6.497, 2.114, 6.82], [3.184, 4.274, 10.036], [7.138, 0.727, 6.25], [8.506, 7.35, 11.931], [8.919, 4.444, 6.939], [8.658, 4.427, 8.558], [4.135, 9.626, 8.763], [8.475, 4.03, 10.113], [5.313, 9.103, 9.722], [3.122, 6.613, 11.84], [6.092, 4.233, 8.435], [2.081, 0.292, 11.612], [2.488, 2.455, 6.956], [8.942, 10.105, 8.316], [6.124, 3.7, 6.892], [1.508, 7.546, 6.177], [8.492, 1.073, 5.405], [7.225, 4.901, 10.658], [8.723, 0.027, 9.842], [9.69, 7.203, 10.762], [3.309, 4.565, 8.421], [6.03, 0.002, 5.304], [0.724, 1.404, 5.327], [4.695, 4.38, 10.609], [3.43, 2.968, 22.86], [5.18, 4.085, 23.141], [-0.067, 5.495, 22.66], [5.173, 5.456, 24.61], [3.658, 7.187, 19.559], [6.94, 0.582, 20.616], [6.976, 5.27, 20.494], [6.933, 1.502, 24.251], [6.93, 0.245, 22.669], [3.634, 4.815, 18.506], [1.679, 0.205, 24.623], [0.117, 9.891, 17.298], [6.927, 8.219, 22.852], [5.183, 9.543, 20.972], [1.822, 9.529, 21.101], [6.837, 7.295, 17.797], [5.494, 8.344, 19.247], [3.513, 0.66, 20.6], [-0.083, 4.993, 20.291], [3.436, 9.828, 17.044], [3.418, 5.496, 22.66], [1.38, 2.218, 18.305], [8.683, 4.083, 23.144], [8.676, 5.458, 24.611], [9.451, 4.758, 16.69], [5.096, 4.474, 20.901], [8.685, 0.206, 24.621], [5.18, 0.206, 24.624], [5.177, 9.336, 23.151], [3.294, 5.384, 20.532], [3.427, 0.244, 22.667], [3.508, 2.106, 18.65], [-0.068, 2.968, 22.862], [3.423, 6.747, 24.245], [1.68, 4.086, 23.148], [10.126, 0.343, 20.491], [-0.068, 0.246, 22.663], [-0.074, 8.22, 22.855], [5.184, 2.648, 24.671], [1.672, 7.899, 24.675], [8.672, 4.325, 21.082], [6.769, 9.939, 18.852], [6.482, 4.659, 18.534], [3.431, 1.499, 24.251], [10.204, 1.056, 18.327], [0.042, 9.17, 19.142], [8.775, 5.864, 19.098], [1.683, 2.648, 24.678], [5.178, 7.896, 24.673], [3.542, 9.806, 19.038], [8.624, 1.597, 20.484], [6.925, 6.749, 24.24], [1.33, 3.123, 16.383], [6.923, 5.494, 22.656], [3.213, 6.485, 17.339], [8.678, 9.336, 23.147], [-0.068, 1.497, 24.251], [1.798, 0.47, 16.965], [3.725, 9.131, 14.951], [1.848, 8.339, 19.585], [6.934, 2.969, 22.857], [8.673, 7.898, 24.672], [5.484, 7.004, 13.951], [1.773, 4.229, 21.048], [1.676, 9.336, 23.148], [3.426, 8.219, 22.861], [1.566, 1.38, 20.204], [5.098, 3.16, 16.511], [1.677, 5.456, 24.622], [8.681, 2.649, 24.678], [8.602, 9.629, 21.063], [-0.074, 6.75, 24.245], [10.196, 0.509, 13.309], [8.529, 8.403, 13.174], [5.283, 9.79, 12.74], [7.473, 1.962, 15.994], [1.919, 8.358, 17.48], [6.562, 1.941, 18.502], [6.916, 0.601, 17.214], [7.046, 4.792, 15.856], [8.764, 0.369, 14.253], [8.108, 3.496, 13.513], [4.493, 8.075, 17.294], [4.146, 5.773, 15.779], [1.284, 6.499, 20.008], [5.02, 3.225, 18.255], [0.476, 4.597, 15.769], [0.412, 3.82, 18.865], [1.529, 6.0, 16.332], [6.374, 7.076, 20.391], [8.737, 8.712, 15.098], [5.256, 8.762, 14.227], [6.618, 9.265, 15.173], [8.546, 9.912, 16.759], [6.702, 3.303, 14.838], [7.799, 5.825, 17.448], [5.199, 1.654, 20.722], [8.509, 5.973, 12.756], [8.602, 7.128, 15.909], [5.182, 0.31, 16.698], [0.018, 9.151, 15.282]]}, "run_times": ["melt and quench of 2 cells with the learned potential PET-MAD, 64 runs (173 atoms): 2,499 to 8,274 s each on 4 vCPUs (AMD EPYC, Intel Xeon).", "r²SCAN relaxation, 127 runs (173 atoms): 129 to 1,338 s each on 16 vCPUs (AMD EPYC, Intel Xeon).", "HSE06 single point, 4 runs (173 atoms): 445 to 1,099 s each on 16 vCPUs (AMD EPYC, Intel Xeon)."]}